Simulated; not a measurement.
{"step": "Rh(CH2CHCH2)(CO)2* → Rh(CH2CHCH2)(CO)* + CO*", "covered_by": "N(CH3)2*, 6 in the cell, or 3.8 a nm²", "face": "MnP-type RhSi(011)", "about": "Part of a network of reactions for the thermal atomic layer deposition of RhSi on itself. The slab was cut from the crystal at rev-vdW-DF2's lattice (a = 5.570, b = 3.107, c = 6.393 Å), and is 7.0 Å thick, with its lowest 50% of atoms held and Si outermost. In rev-vdW-DF2 it had the lowest surface energy of 38 endings of 9 low-index faces that aren't polar, each in its smallest cell, at chemical potentials midway between those of the film's equilibria with its two neighbouring solids. In rev-vdW-DF2's tests of this slab with Cl, CO and an adatom, a finer k-mesh than the energies' moved an energy of adsorption by up to 0.02 eV (1.2%), and more held layers by 0.05 eV (3.8%), where the percentages are of those energies' mean size. The film is taken to be this form of the crystal, though it may grow in another, or be amorphous.", "method": "Plane-wave PAW DFT in our DFT code. rev-vdW-DF2 made the structures and vibrations, from starts that learned potentials proposed, and r²SCAN+rVV10, optB88-vdW and RPBE are single points on those structures. optB88-vdW is close kin to rev-vdW-DF2, so their agreement shows little. RPBE has no dispersion, so it binds large fragments too weakly, to the slab and to each other. A star marks what is adsorbed. Energies are electronic, with no zero-point energy unless they say so. PET-MAD ran with D3 dispersion. The slab is Rh48Si48, with its lowest 48 atoms held, in a cell of 1.58 nm² by 25 Å, with a dipole correction. Its k-mesh is 2×2 shifted for structures and 2×2 shifted for energies, which are extrapolated from a Gaussian smearing of 0.2 eV. Each energy had a search for lower electronic states. rev-vdW-DF2's also tested for a magnet, and the other methods have spin only where it found one. In a bond or a structure the slab's atoms are marked (s) and the layer's (l), and z is from the slab's highest atom under the layer alone. Atoms count as bonded within 1.22 times the sum of their covalent radii plus 0.1 Å, and hollows of different stacking aren't told apart. Wavenumbers are with the slab held still, so by the reduced mass the stretch of a bond to one of its atoms is too low, by up to about half where that atom is much the lighter. The layer is held still too, so the stretch of a heavy atom's bond to one of its light atoms can be several times too low. The layer's copies are spectators, and whatever the equation names is added to them. Every structure has that same count, which stay whole on the slab but are arranged anew, and its energy is taken against the layer alone, as its own search arranged it, which needn't be the lowest way. What is added can squeeze the spectators into the rest of a small cell, which can cost more than on a wide face at this coverage. Only a metal atom that is added, bare or in a complex, may bond to spectators, and not if one of its ligands is their like. Any other bond to one counts as another species, and so as another step. Whether such a layer would form, or last at a process's temperature, isn't tested here. Each reactant and product is at its lowest found, in a cell of its own with the whole layer. But Rh(CH2CHCH2)(CO)2* was sought by landing the free molecule, so a lower form may lie behind a barrier. A path may pass through such a form, and the values still count from the given one.", "the_layer_alone_in_rev-vdW-DF2": {"copies_by_their_bonds": {"N to 1 Si": 6}}, "search": "The learned potential PET-MAD began 18 scans and 40 guesses with the bonds half made, tried tops in 64 further arrangements of the spectators, and refined the lowest. DFT tried 3 of its lowest paths, and a lower one may exist. Moves between sites, of the spectators too, are taken to be faster than the step.", "known_errors": ["Against 15 barriers of small molecules on Ru, Rh, Ir and NiAl, derived from measurements (three are those of functionals that match molecular beams, one of them RPBE), the mean absolute error was 0.41 eV (46% of the mean size) in rev-vdW-DF2, 0.50 (55%) in r²SCAN+rVV10, 0.35 (39%) in optB88-vdW and 0.16 (18%) in RPBE. On average rev-vdW-DF2 put the 7 from the gas 0.56 eV (77%) too low, the 5 splittings on the surface 0.29 eV (31%) too low and the 3 recombinations 0.28 eV (22%) too high. In rev-vdW-DF2, 29 differences between them of over 0.2 eV (0.87 on average) were 58% off, and 86% had the right sign. So rev-vdW-DF2 missed our pass mark (0.2 eV and 25%, with differences under 50% off and 85% right in sign). RPBE met it. Trends between faces are barely tested. No measured case had a halogen, a precursor or a large ligand, or was on Mo or a silicide.", "In all 26 whole reactions that were checked against tabulated enthalpies (of metal halides, carbonyls and RuO₄), all four methods put the way from the gaseous precursor to the film too far uphill, by a mean 1.6 to 1.9 eV a molecule (47% to 57% of the mean size). Their spread doesn't show this error, and how it's shared among the steps is unknown.", "That check is of clean faces. Among spectators only two values were checked, water's binding among O on Ru and CO's barrier to burning among O on Rh (with 0.44 of a layer, against the measured 0.5), and the mean absolute error was 0.18 eV (20% of the mean size) in rev-vdW-DF2, 0.33 (37%) in r²SCAN+rVV10, 0.18 (21%) in optB88-vdW and 0.27 (30%) in RPBE. These are too few for a pass.", "A lower arrangement may exist. A fragment that is no step's reactant has seldom had such a start.", "Of 161 random states and tops on covered faces, a search twice as long from another seed found one lower by over 0.1 eV for 29 (18%), by 1.12 eV at most, and only a higher one for 25. It found one for 1 of the 2 that had none.", "In 14 random cases with no spin in the narrower cells, VASP's r²SCAN+rVV10 gave the saddles' heights over their two ends within 0.008 eV of this program's on average (1.0% of their mean size), and 0.04 eV at worst."], "outcome": "The top is a saddle that was converged on DFT's forces, with a negative curvature along its mode. DFT relaxations from its two sides gave the structures before and after it. Those could stop at 0.05 eV/Å, so either may be a shelf and no true minimum.", "top_above_the_reactants_eV": {"covered": {"rev-vdW-DF2": 0.84, "r²SCAN+rVV10": 1.0, "optB88-vdW": 0.81, "RPBE": 0.75, "range": "0.25 eV, 29% of their mean size (0.19 eV without RPBE)"}, "clean": {"rev-vdW-DF2": 0.5, "r²SCAN+rVV10": 0.57, "optB88-vdW": 0.42, "RPBE": 0.41}}, "top_above_the_free_molecule_eV": {"covered": {"rev-vdW-DF2": -1.3, "r²SCAN+rVV10": -1.61, "optB88-vdW": -1.33, "RPBE": 1.72, "range": "3.33 eV, 223% of their mean size (0.31 eV without RPBE)", "signs": "differ, but only by RPBE's"}, "clean": {"rev-vdW-DF2": -2.33, "r²SCAN+rVV10": -2.58, "optB88-vdW": -2.31, "RPBE": -0.63}}, "rise_of_the_top_from_the_clean_face_eV": {"rev-vdW-DF2": 1.02, "r²SCAN+rVV10": 0.97, "optB88-vdW": 0.98, "RPBE": 2.35, "range": "1.38 eV, 104% of their mean size (0.05 eV without RPBE)", "signs": "agree"}, "entrance": "PET-MAD pressed the molecule through the layer onto the slab and lifted it off in several ways, and DFT relaxed only the highest point of the lowest one or two, with the height of its centre held and springs that keep its bonds from stretching far, which can raise it. A point whose layer then moved by over 0.8 Å is passed over, so the easiest way in may be lower. It lay 5.2 Å from the slab, and at -0.18 eV against the free molecule in rev-vdW-DF2. So no clear barrier over the gas was seen, but the potential may hide one further in. The layer moved by up to 0.7 Å in that relaxation, so a point further in may lie higher.", "rates": {"about": "By transition-state theory, at kT/h over the highest in free energy of the top and the two sides, with no tunnelling, diffusion or count of equivalent paths. Where two fragments meet, a constant is per site, and is to be multiplied by both coverages. The adsorbate's atoms vibrate harmonically on a rigid slab, with imaginary modes and those under 50 cm⁻¹ raised to that, which understates the entropy of what is loosely bound. They leave out the layer's own vibrations and the entropy of its arrangements. The products apart have no energy here, so no rise to them is counted.", "°C": [200, 300, 400], "forward": {"rev-vdW-DF2_zero_point_change_to_the_top_eV": -0.05, "rev-vdW-DF2_prefactor_over_the_top_at_300_°C_per_s": "7.3e+12", "log10_rate_constant_per_s": {"rev-vdW-DF2": [4.3, 5.9, 7.0], "r²SCAN+rVV10": [2.7, 4.5, 5.8], "optB88-vdW": [4.6, 6.1, 7.1], "RPBE": [5.3, 6.7, 7.6], "range": [2.6, 2.2, 1.8], "range_without_RPBE": [1.9, 1.6, 1.3]}}, "from_the_gas": {"about": "Of an ideal gas that is trapped at every collision, and then either leaves or takes this step, on 15 sites a nm². It assumes a free way to where the path begins, which may be a ready hole in the layer, so the real chance may be orders of magnitude lower.", "collisions_per_site_and_s_at_10_Pa": [5700.0, 5200.0, 4800.0], "log10_chance_per_collision_if_the_way_in_is_free": {"rev-vdW-DF2": [0.0, 0.0, 0.0], "r²SCAN+rVV10": [0.0, 0.0, 0.0], "optB88-vdW": [0.0, 0.0, 0.0], "RPBE": [-26.6, -23.2, -20.9], "range": [26.6, 23.2, 20.9], "range_without_RPBE": [0.0, 0.0, 0.0]}}}, "in_rev-vdW-DF2": {"apart": {"Rh(CH2CHCH2)(CO)2*": "Rh to 4 Rh and 2 Si; C to 1 Si; C to 1 Rh (×2)"}, "along_the_path": {"before": {"eV_against_the_top_on_the_structures_mesh": -0.76, "parting_Rh1–C12_Å": 2.04, "bonded": "Rh to 4 Rh and 2 Si; C to 1 Si; C to 1 Rh (×2)"}, "top": {"eV_against_the_top_on_the_structures_mesh": 0.0, "parting_Rh1–C12_Å": 3.44, "bonded": "Rh to 4 Rh and 2 Si; C to 1 Si; C to 1 Rh; C to 2 Rh"}, "after": {"eV_against_the_top_on_the_structures_mesh": -0.06, "parting_Rh1–C12_Å": 3.76, "bonded": "Rh to 4 Rh and 2 Si; C to 1 Si; C to 1 Rh; C to 2 Rh"}}, "at_the_top": {"bonds_to_the_slab_Å": {"Rh1–Si(s)": [2.38, 2.42], "Rh1–Rh(s)": [2.7, 2.81, 2.9, 3.0], "C2–Si(s)": [1.93], "C10–Rh(s)": [2.14], "C12–Rh(s)": [1.94, 2.37]}, "own_bonds_Å": {"Rh1–C5": 2.25, "C2–C5": 1.5, "Rh1–C7": 2.25, "C5–C7": 1.39, "Rh1–C10": 1.93, "C10–O11": 1.19, "C12–O13": 1.18}, "bader_charge_e": -1.48, "bader_charges_e": {"Rh1": -0.14, "C2": -0.59, "C5": -0.07, "C7": -0.12, "C10": 0.77, "O11": -1.14, "C12": 0.79, "O13": -1.14}, "work_function_eV": {"the_layer_alone": 3.89, "with_it": 3.99}, "wavenumbers_cm-1": "142i 106 135 144 151 163 173 188 207 238 248 308 345 355 385 403 407 439 520 537 664 712 864 893 939 993 1020 1157 1243 1372 1397 1493 1770 1799 2983 3059 3062 3088 3173", "to_the_nearest_spectators_Å": ["H6–H(l) 2.00", "O13–H(l) 2.14", "H3–H(l) 2.18"], "structure_Å": "Rh1 0.00 0.00 0.72; C2 2.19 -1.49 2.08; H3 3.20 -1.24 2.40; H4 1.96 -2.54 2.33; C5 1.17 -0.52 2.57; H6 1.55 0.44 2.93; C7 -0.18 -0.80 2.80; H8 -0.56 -1.82 2.78; H9 -0.77 -0.09 3.38; C10 0.51 1.83 1.06; O11 1.10 2.47 1.87; C12 -1.58 -3.06 0.69; O13 -2.28 -3.03 1.63; Si(s) -0.07 -0.08 -1.70; Rh(s) -2.39 -0.29 -1.08; Rh(s) 1.99 1.15 -1.06; Rh(s) -0.63 2.21 -0.70; Rh(s) -0.36 -2.41 -0.68; Si(s) 1.92 -1.30 0.18; Rh(s) -1.81 -4.79 -0.91; H(l) 3.17 1.56 3.27; H(l) -0.84 -4.09 2.80; H(l) 4.85 -2.61 2.84"}}, "notes": ["On the clean face, the Rh–C distance is already 2.80 Å in the minimum before the saddle, which is past what counts as a bond.", "In RPBE the reactant lies above the free molecule at this structure, so barriers and rates from that state mean little there."], "run_times": ["a search for a fragment's layers with the learned potential PET-MAD (186 atoms): 5,794 s on 16 vCPUs (AMD EPYC).", "anneals by molecular dynamics, and relaxations with a learned potential, and not DFT (150 atoms): 97 s on one shared H100.", "relaxations with a learned potential, and not DFT (150 atoms): 2 s on one shared H100.", "rev-vdW-DF2 relaxation of a slab in our DFT code, 5 runs (150 atoms): 252 to 490 s each on 16 vCPUs (AMD EPYC, Intel Xeon).", "rev-vdW-DF2 single point on a slab in our DFT code, with a search for lower electronic states, 3 runs (150 to 163 atoms): 92 to 574 s each on 16 vCPUs (AMD EPYC, Intel Xeon).", "a search for a fragment's poses with the learned potential PET-MAD (109 atoms): 1,769 s on 16 vCPUs (AMD EPYC).", "a search for a step's saddles with the learned potential PET-MAD, 2 runs (109 to 163 atoms): 2,290 to 4,778 s each on 16 vCPUs (Intel Xeon).", "a search for a fragment's poses among spectators with the learned potential PET-MAD (163 atoms): 3,617 s on 16 vCPUs (Intel Xeon).", "rev-vdW-DF2 search for a saddle and its ends in our DFT code, with the learned potential PET-MAD choosing the steps (163 atoms): 2,065 s on 16 vCPUs (Intel Xeon).", "r²SCAN+rVV10 single point on a slab in our DFT code, with a search for lower electronic states, 2 runs (150 to 163 atoms): 161 to 163 s each on 16 vCPUs (AMD EPYC).", "optB88-vdW single point on a slab in our DFT code, with a search for lower electronic states, 2 runs (150 to 163 atoms): 40 to 97 s each on 16 vCPUs (AMD EPYC, Intel Xeon).", "RPBE single point on a slab in our DFT code, with a search for lower electronic states, 2 runs (150 to 163 atoms): 39 to 168 s each on 16 vCPUs (AMD EPYC, Intel Xeon).", "rev-vdW-DF2 force constants of an adsorbate by finite differences in our DFT code, 3 runs (163 atoms): 658 to 1,265 s each on 16 vCPUs (AMD EPYC, Intel Xeon)."]}